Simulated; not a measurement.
{"formula": "Na2BaOTe", "space_group": "P4/mmm", "property": "relaxed structure and formation energy", "method": {"name": "r²SCAN+rVV10", "program": "dft"}, "notes": ["A learned potential took the relaxation's first steps, and DFT finished it. No distortion of lower symmetry was looked for, except any that an order of spins or orbitals brings, so the crystal may be unstable against one.", "The values with spin–orbit coupling rest on a further run, with no atom moved. All the others leave it out.", "The hull is built from a list of measured and predicted phases of these elements, in the same method. Most of those were relaxed by a learned potential and then loosely by DFT, which in a few left the potential's cell as it was.", "The formation energy is relative to bcc Na, bcc Ba, O₂ molecules and trigonal Te.", "Our list of phases has no other structure of this formula, so none was compared.", "The gap in r²SCAN+rVV10 is typically 20 to 30% too narrow, by our tests."], "structure": {"cell": {"a": 4.9, "c": 5.147}, "sites": [["Na", "2e", 0, 0.5, 0.5], ["Ba", "1a", 0, 0, 0], ["O", "1b", 0, 0, 0.5], ["Te", "1c", 0.5, 0.5, 0]], "relaxed_in": "r²SCAN+rVV10", "before_relaxation": {"source": "a calculated one from the Alexandria database", "space_group": "P4/mmm", "cell": {"a": 4.949, "c": 5.287}, "sites": [["Na", "2e", 0, 0.5, 0.5], ["Ba", "1a", 0, 0, 0], ["O", "1b", 0, 0, 0.5], ["Te", "1c", 0.5, 0.5, 0]]}}, "values": {"formation_energy_eV_per_atom": -1.745, "energy_above_hull_meV_per_atom": 50, "cohesive_energy_eV_per_atom": 3.71, "band_gap_eV": 1.67, "gap_is_direct": true, "least_direct_gap_eV": 1.67, "density_g_per_cm3": 4.39, "volume_Å3_per_atom": 24.72, "magnetic_order": "none", "formation_energy_with_spin_orbit_eV_per_atom": -1.742, "band_gap_with_spin_orbit_eV": 1.66, "least_direct_gap_with_spin_orbit_eV": 1.66, "dimensions_of_bonding": 3, "is_polar": false, "nearest_neighbours_Å": {"Na–O": 2.45, "Ba–O": 2.57, "Ba–Te": 3.46}, "neighbours": {"Na": "2 O at 2.45 Å (180° apart), 4 Na at 3.46 Å, 4 Ba at 3.55 Å and 4 Te at 3.55 Å [NaO₂Te₄ octahedron]", "Ba": "2 O at 2.57 Å (180° apart) and 4 Te at 3.46 Å [BaO₂Te₄ octahedron]", "O": "4 Na at 2.45 Å and 2 Ba at 2.57 Å", "Te": "4 Ba at 3.46 Å and 8 Na at 3.55 Å"}, "lowest_mixture_of_other_formulas": [{"formula": "Na2Te", "space_group": "Fm-3m", "share_of_atoms": 0.6, "formation_energy_eV_per_atom": -1.104, "structure_is_from": "the Materials Project"}, {"formula": "BaO", "space_group": "Fm-3m", "share_of_atoms": 0.4, "formation_energy_eV_per_atom": -2.831, "structure_is_from": "the Materials Project"}], "energy_above_that_mixture_meV_per_atom": 50}, "notes_on_the_results": {"notes": ["Through its 2 O and 4 Te, Na shares faces with 4 Na and 4 Ba, edges with 4 Na, and corners with 14 Na (Na–O/Te–Na 122 to 180°) and 8 Ba. Through its 2 O and 4 Te, Ba shares faces with 8 Na, edges with 4 Ba, and corners with 16 Na and 6 Ba (Ba–O/Te–Ba 180°).", "No moments survive from a start with parallel spins.", "The band gap is direct, at Γ."], "on_the_method": {"known_error": "On compounds with a large volume per atom in our tests, it missed measured formation enthalpies by 0.06 eV per atom and volumes by 1.7% on average. Its competing phases and elements may have used any of our builds. Put on one zero, their energies agreed within 0.13 meV per atom in nine of ten, but about one magnetic run in fifty ended in another state."}}, "run_times": {"relaxation_and_ground_state": ["The learned potential PET-MAD, first guess at the structure, which DFT may not use (5 atoms): 13 s on 4 vCPUs (Intel Xeon).", "r²SCAN+rVV10 single point, 3 runs (5 atoms): from 8 s (5×5×5 k-mesh, spin-polarised) to 9 s (48 k-points) on 4 vCPUs (Intel Xeon), summing to 25 s.", "r²SCAN+rVV10 relaxation (5 atoms, 5×5×5 k-mesh, 4 steps): 11 s on 4 vCPUs (Intel Xeon).", "r²SCAN+rVV10 single point with band energies, 2 runs (5 atoms, 5×5×5 k-mesh): 8 s (bands at 8 k-points) and 14 s (bands at 68 k-points) on 4 vCPUs (Intel Xeon).", "r²SCAN+rVV10+SOC single point with band energies (5 atoms, 48 k-points, bands at 11 k-points): 17 s on 4 vCPUs (Intel Xeon).", "Together these used 5.9 vCPU-minutes."]}}